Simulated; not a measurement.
{"formula": "LiTlSeO4", "space_group": "P6_3", "property": "band gap", "method": {"name": "HSE06, without phonons or spin–orbit coupling, but for the values that name the coupling", "program": "dft", "known_error": "In our tests on 56 compounds of Tl, Pb or Bi, HSE06 without spin–orbit coupling missed the measured gap by 0.5 eV on average, and was usually too wide."}, "notes": ["The change that spin–orbit coupling makes to the gap is from HSE06 made self-consistent with it.", "In our tests on 16 gaps under 4 eV, HSE06 with the coupling was 0.2 eV narrower than measured on average, and it can be 1 eV narrower in an ionic crystal."], "values": {"band_gap_eV": 5.39, "gap_type": "indirect", "valence_top_at": "K", "conduction_bottom_at": "M", "least_direct_gap_eV": 5.49, "least_direct_gap_at": "M", "band_gap_with_spin_orbit_eV": 5.22, "least_direct_gap_with_spin_orbit_eV": 5.32}, "structure": {"cell": {"a": 5.365, "c": 9.21}, "sites": [["Li", "2b", "1/3", "2/3", 0], ["Tl", "2a", 0, 0, 0.1692], ["Se", "2b", "1/3", "2/3", 0.3888], ["O", "2b", "1/3", "2/3", 0.2104], ["O", "6c", 0.0365, 0.653, 0.4466]], "relaxed_in": "r²SCAN", "starting_structure": "a calculated one from the Open Quantum Materials Database"}, "ground_state": {"method": "r²SCAN", "program": "dft", "energy_above_hull_meV_per_atom": 3, "band_gap_eV": 4.56, "band_gap_with_spin_orbit_eV": 4.39, "magnetic_order": "none"}, "run_times": {"this_property": ["HSE06 single point with band energies, 2 runs (14 atoms): 7 s (18 k-points, bands at 1 k-point) and 10 s (32 k-points, bands at 2 k-points) on 16 vCPUs (AMD EPYC).", "HSE06+SOC single point with band energies (14 atoms, 18 k-points, bands at 1 k-point): 35 s on 16 vCPUs (AMD EPYC).", "Together these used 14 vCPU-minutes."]}}